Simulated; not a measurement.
{"formula": "Na3Sr3Bi2P", "space_group": "P-62m", "property": "refractive index and optical absorption", "method": {"name": "r²SCAN with spin–orbit coupling, by independent particles, with the shift that would give HSE06's gap without the coupling, and without excitons, local fields or phonons", "program": "dft", "known_error": "In our tests it missed 15 measured gaps of compounds of Tl, Pb or Bi by 0.4 eV on average, mostly too low, and eight refractive indices were 4% too high."}, "notes": ["Each transition is smeared by 0.1 eV, which limits how well an onset is placed.", "The remaining notes are on the crystal's structure and ground state.", "Without spin–orbit coupling, the gap in r²SCAN+rVV10 of a compound of Pb, Bi or Po can be far wider than the real one, as it is in PbTe and Bi₂Te₃.", "With spin–orbit coupling a gap in r²SCAN+rVV10 is usually too narrow, so it needn't be nearer the real one than the gap without."], "caution": "Some of these results are doubtful; see the notes after them.", "structure": {"cell": {"a": 8.138, "c": 4.786}, "sites": [["Na", "3f", 0.2291, 0, 0], ["Sr", "3g", 0.6077, 0, 0.5], ["Bi", "2c", "1/3", "2/3", 0], ["P", "1b", 0, 0, 0.5]], "relaxed_in": "r²SCAN+rVV10", "starting_structure": "a calculated one, made by putting other elements into a structure from the Materials Project or the Crystallography Open Database and relaxing it with the learned potential PET-OMat"}, "values": {"refractive_index_at_long_wavelengths": 3.02, "electronic_permittivity": 9.11, "refractive_index_at_589_nm": 3.66, "refractive_index_at_589_nm_by_polarisation": {"across c": 3.84, "along c": 3.27}, "birefringence_at_long_wavelengths": 0.05, "birefringence_at_589_nm": 0.577, "abbe_number": null, "onset_of_direct_absorption_at_1_per_μm_eV": 1.15, "onset_above_band_gap_eV": 0.28, "onset_of_direct_absorption_at_10_per_μm_eV": 1.82, "direct_absorption_at_589_nm_per_μm": 18, "efficiency_of_an_ideal_solar_cell_0.5_μm_thick_by_direct_absorption_percent": 23.9}, "ground_state": {"method": "r²SCAN+rVV10", "program": "dft", "energy_above_hull_meV_per_atom": 25, "magnetic_order": "none"}, "notes_on_the_results": {"notes": ["Every transition is moved down by 0.01 eV, which without the coupling would make the least direct gap 1.14 eV, as in HSE06. The coupling narrows r²SCAN's least direct gap by 0.28 eV, to 0.87 eV, which the shift makes 0.86 eV. It narrows r²SCAN's band gap by 0.28 eV, and the same change turns the 1.14 eV in HSE06 into 0.86 eV.", "Some polarisation reaches 1 per μm at 0.98 eV, and at 1.28 eV all of them do, a spread of 0.29 eV. By axis, it is first reached at 1.28 eV across c and 0.98 eV along c.", "Up to 8 eV, the mean ε₂, smoothed by 0.1 eV, has a peak of 13 at 3.0 eV.", "Light of 589 nm lies above the direct gap, so the index there is the real part of a complex one, which we haven't tested and which can change fast with the wavelength. The mean index rises by 0.0941 from 656 to 486 nm, for an Abbe number of 28.3, which doesn't count, since the crystal absorbs at or near those wavelengths.", "Sunlight (AM1.5G) offers 52.1 mA/cm² above the band gap of 0.86 eV, of which a film 500 nm thick on a mirror, with no reflection at its front, absorbs 45.3. With only the radiative loss of a perfect absorber with that gap, a film's efficiency would be 23.9%.", "Without the coupling, by the same functional and shift, absorption would reach 1 per μm at 1.43 eV, which is 0.29 eV above its band gap of 1.14 eV; the spread between polarisations would be 0.36 eV; at 589 nm the absorption would be 10 per μm and the index 3.80; a film's efficiency would be 26.8%."]}, "run_times": {"this_property": ["r²SCAN single point, 2 runs (9 atoms): 7 s (45 k-points) and 14 s (200 k-points) on 4 vCPUs (Intel Xeon).", "r²SCAN single point with band energies, 2 runs (9 atoms, 45 k-points): 8 s (bands at 3 k-points) and 29 s (bands at 49 k-points) on 4 vCPUs (Intel Xeon).", "HSE06 single point with band energies (9 atoms, 96 k-points, bands at 3 k-points): 61 s on 16 vCPUs (Intel Xeon).", "r²SCAN+SOC single point with band energies (9 atoms, 45 k-points, with a search for the band edges over many further k-points): 5 s on 16 vCPUs (AMD EPYC).", "r²SCAN+SOC single point with independent-particle optics (9 atoms, 200 k-points, 12,800-point k-mesh for the optics, 220 bands): 7.7 min on 16 vCPUs (AMD EPYC).", "r²SCAN single point with independent-particle optics (9 atoms, 200 k-points, 12,800-point k-mesh for the optics, 110 bands): 90 s on 16 vCPUs (AMD EPYC).", "r²SCAN single point with independent-particle optics (9 atoms, 96 k-points, 110 bands, k·p interpolation between the k-points): 70 s on 4 vCPUs (Intel Xeon).", "Together these used 2.9 vCPU-hours."]}}